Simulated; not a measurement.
{"material": "Ccce AuSn₄(010) on P6/mmm YSi₂(10-10)", "family": "joints between two conductors", "design": {"substrate": "YSi2 P6/mmm", "film": "AuSn4", "fit": 1}, "method": "One abrupt interface between two stoichiometric slabs in vacuum, at 0 K, with the film strained to the substrate. Indices are on the axes of each space group's standard setting. Each crystal was relaxed beforehand in r²SCAN+rVV10 in VASP. The learned potential PET-MAD ranked its faces and endings, and with D3 chose the arrangement, and but for magnetic metals and some other magnets set the film's thinning and inner displacements and each slab's far face, which DFT holds as they are. r²SCAN+rVV10 in our DFT code (PAW, 480 eV, dipole correction) relaxed up to 6 Å on each side of the interface, and the same atoms of each slab alone, for up to three pairs of endings. The values are those of the pair with the highest work of separation less the cost of its two cuts, which is the potential's less what the bare slabs gain in DFT.", "check_against_measurements": {"summary": "The works were compared with published values for 30 pairs. The 6 pairs of solid elements, whose values rest on estimated surface energies, were 0.27 J/m² off (root mean square), but the 24 of a metal on a carbide, nitride or boride, mostly measured as liquid drops and then raised by 28% (the median by which the solid metals' calculated surface energies exceed their liquids' measured surface tensions), were 1.3 J/m² too high on average, and their differences hardly beat predicting none (1.15 against 1.26 J/m²). The work functions of 41 faces, nearly all of elements, were 0.31 eV off, and 0.11 eV too low on average. Works between other compounds, and the distance, are unchecked. About a fifth of the library was added after this comparison: most of its magnets, ordered alloys and semimetals, every crystal of over 24 atoms, and those with Pr, Nd or a noble gas.", "properties": {"work of separation": {"bar": "missed, with an error in a change of 1.18 J/m², against a bar of 0.45 and 1.44 for predicting no change", "least_change_taken_as_resolved": "1.45 J/m²"}, "contact potential": {"bar": "missed, with an error in a change of 0.41 eV, against a bar of 0.30 and 0.82 for predicting no change", "least_change_taken_as_resolved": "0.45 eV"}}}, "warnings": ["Nothing tests how far the two crystals would react in time, or whether this interface could be grown. Other faces, endings or oxygen contents can give very different values."], "caution": "Some of these results are doubtful; see the notes after them.", "substrate": {"formula": "YSi2", "space_group": "P6/mmm", "lattice_lengths_A": [4.067, 4.067, 3.975], "face": "(10-10)", "cells_in_the_ending": 1, "outer_planes_before_relaxing": "Si, Y at 1.2 Å, Si at 2.3 Å", "on_the_relaxed_bare_face": "each element's outermost atom lies at a depth of 0.0 Å for Si and 1.1 Å for Y", "bare_work_function_eV": 4.57}, "film": {"formula": "AuSn4", "space_group": "Ccce", "lattice_lengths_A": [6.533, 11.803, 6.516], "face": "(010)", "cells_in_the_ending": 1, "outer_planes_before_relaxing": "Au, Sn₄ at 1.5 Å (the cut goes through a plane of Au₂, and leaves it partly filled, with Au)", "on_the_relaxed_bare_face": "each element's outermost atom lies at a depth of 0.0 Å for Au and 0.5 Å for Sn", "note": "The lattice lengths are the unstrained crystal's, and the bare levels the strained film's.", "bare_work_function_eV": 4.17}, "fit": "2 cells of AuSn₄(010) on 5 of YSi₂(10-10), with [10-1] along [1-21-6], in 80.8 Å² and 100 atoms; the film is strained by −1.5% and −3.6% in the plane and +2.9% along its normal", "values": {"work_of_separation_J_per_m2": 1.3, "shortest_distance_across_A": 2.46, "contact_potential_eV": -0.4}, "standard_errors": {}, "definitions": {"work_of_separation_J_per_m2": "The energy to part the interface into two relaxed slabs, with the film still strained.", "shortest_distance_across_A": "The shortest distance between an atom of the substrate and one of the film.", "contact_potential_eV": "The film's work function less the substrate's, on the bare faces that join."}, "search": ["the learned potential PET-MAD, with D3's dispersion, relaxed 32 placings, and has a work of separation of 1.30 J/m² for this one", "YSi₂ ends, before relaxing and in one cell of its face, in Si, Y at 1.2 Å, Si at 2.3 Å", "AuSn₄ ends, before relaxing and in one cell of its face, in Au, Sn₄ at 1.5 Å (the cut goes through a plane of Au₂, and leaves it partly filled, with Au)"], "other_endings": [], "bonding": "shortest distance across 2.46 Å (Au–Si, the film's atom first); contacts within 1.17 times their covalent radii and 0.7 Å of both atoms' shortest: Au–Si 4.9 per nm² at 2.46–2.53 Å, Sn–Si 7.4 per nm² at 2.74–2.92 Å, Au–Y 2.5 per nm² at 3.14–3.16 Å, Sn–Y 1.2 per nm² at 3.22 Å", "structure": {"cell_A": [[-7.951, 4.067, 0.0], [-3.975, -8.133, 0.0], [0.0, 0.0, 38.4]], "symbols": "Si Y Si Si Y Si Si Y Si Si Y Si Si Y Si Si Y Si Si Y Si Si Y Si Si Y Si Si Y Si Si Y Si Si Y Si Si Y Si Si Y Si Si Y Si Si Y Si Si Y Si Si Y Si Si Y Si Si Y Si Au Sn Sn Sn Sn Sn Sn Sn Sn Au Au Sn Sn Sn Sn Sn Sn Sn Sn Au Au Sn Sn Sn Sn Sn Sn Sn Sn Au Au Sn Sn Sn Sn Sn Sn Sn Sn Au", "substrate_atoms": 60, "positions_from_the_learned_potential_A": [[-5.96, -0.0, 6.66], [-7.95, -2.03, 7.75], [-5.96, -4.07, 8.94], [-5.96, -2.04, 10.14], [-7.95, -4.07, 11.34], [-5.96, -2.03, 12.46], [-5.96, -0.0, 13.63], [-7.95, -2.04, 14.76], [-5.96, -4.09, 15.97], [-5.98, -2.02, 17.11], [-7.92, -4.08, 18.31], [-6.15, -2.03, 19.41], [-9.94, -4.07, 6.66], [-7.95, 2.03, 7.75], [-5.96, -0.0, 8.94], [-5.96, 2.03, 10.14], [-7.95, -0.0, 11.34], [-5.96, 2.03, 12.46], [-9.94, -4.07, 13.63], [-7.96, 2.05, 14.76], [-5.98, 0.04, 15.95], [-5.96, 2.05, 17.19], [-7.97, 0.02, 18.28], [-5.96, 1.87, 19.53], [-1.99, -0.0, 6.66], [-3.97, -2.03, 7.75], [-9.94, -0.0, 8.94], [-1.99, -2.04, 10.14], [-3.98, -4.07, 11.34], [-1.99, -2.03, 12.46], [-1.99, -0.0, 13.63], [-3.98, -2.04, 14.75], [-9.94, -0.02, 15.96], [-2.0, -2.03, 17.11], [-4.0, -4.04, 18.3], [-1.85, -2.0, 19.42], [-5.96, -4.07, 6.66], [-7.95, -6.1, 7.75], [-1.99, -0.0, 8.94], [-5.96, -6.1, 10.14], [-3.98, -0.0, 11.34], [-5.96, -6.1, 12.46], [-5.96, -4.07, 13.63], [-7.95, -6.08, 14.77], [-1.98, 0.02, 15.95], [-5.95, -6.11, 17.21], [-3.97, -0.01, 18.16], [-5.83, -6.09, 19.56], [-9.94, -0.0, 6.66], [-3.97, -6.1, 7.75], [-9.94, -4.07, 8.94], [-9.94, -2.04, 10.14], [-0.0, -0.0, 11.34], [-9.94, -2.03, 12.46], [-9.94, -0.0, 13.63], [-3.98, -6.1, 14.78], [-9.92, -4.06, 15.97], [-9.93, -2.05, 17.18], [-3.98, -8.12, 18.27], [-9.96, -1.88, 19.49], [-5.87, -6.11, 31.74], [-2.83, -0.31, 31.05], [-4.94, -3.78, 31.05], [-2.22, -3.06, 31.11], [-5.54, -1.02, 31.1], [-2.54, 0.66, 28.27], [-5.22, -4.74, 28.27], [-2.53, -2.74, 28.2], [-5.22, -1.34, 28.2], [-6.86, -3.06, 26.62], [-2.88, -5.09, 26.63], [-9.15, 0.66, 25.05], [-6.4, -0.76, 25.02], [-3.12, -0.61, 24.89], [-4.48, -3.42, 24.94], [-1.9, -1.95, 22.43], [-6.46, -1.19, 22.09], [-3.81, 1.02, 21.21], [-4.67, -4.25, 22.01], [-4.02, -1.86, 20.64], [-7.86, -0.01, 31.74], [-8.79, -2.35, 31.05], [-6.93, 2.33, 31.05], [-8.19, -5.1, 31.11], [-3.56, -7.12, 31.1], [-8.5, -1.37, 28.27], [-7.2, 1.36, 28.27], [-8.49, -4.77, 28.2], [-11.19, -3.37, 28.2], [-0.9, -1.03, 26.62], [-4.87, 1.01, 26.63], [-7.17, -5.41, 24.96], [-4.44, -6.84, 24.89], [-9.13, -2.67, 24.83], [-6.47, 2.73, 25.02], [-7.69, -4.19, 22.26], [-4.48, -7.33, 21.84], [-9.54, -1.14, 22.11], [-6.89, 1.82, 22.22], [-9.99, -4.03, 20.69]], "relaxed_positions_A": [[-5.96, -0.0, 6.66], [-7.95, -2.03, 7.75], [-5.96, -4.07, 8.94], [-5.96, -2.04, 10.14], [-7.95, -4.07, 11.34], [-5.96, -2.03, 12.46], [-5.96, 0.0, 13.63], [-7.94, -2.04, 14.76], [-5.96, -4.1, 15.95], [-5.96, -2.03, 17.07], [-7.93, -4.08, 18.26], [-6.12, -2.03, 19.38], [-9.94, -4.07, 6.66], [-7.95, 2.03, 7.75], [-5.96, -0.0, 8.94], [-5.96, 2.03, 10.14], [-7.95, -0.0, 11.34], [-5.96, 2.03, 12.46], [-9.94, -4.07, 13.63], [-7.96, 2.04, 14.78], [-5.98, 0.04, 15.93], [-5.95, 2.06, 17.16], [-7.96, 0.01, 18.21], [-6.02, 1.88, 19.48], [-1.99, -0.0, 6.66], [-3.97, -2.03, 7.75], [-9.94, -0.0, 8.94], [-1.99, -2.04, 10.14], [-3.98, -4.07, 11.34], [-1.99, -2.03, 12.46], [-1.99, 0.0, 13.63], [-3.98, -2.04, 14.74], [-9.94, -0.04, 15.95], [-2.01, -2.05, 17.09], [-3.98, -4.05, 18.22], [-1.87, -2.01, 19.39], [-5.96, -4.07, 6.66], [-7.95, -6.1, 7.75], [-1.99, -0.0, 8.94], [-5.96, -6.1, 10.14], [-3.98, -0.0, 11.34], [-5.96, -6.1, 12.46], [-5.96, -4.07, 13.63], [-7.94, -6.1, 14.77], [-1.98, 0.01, 15.92], [-5.95, -6.12, 17.17], [-3.98, -0.0, 18.11], [-5.83, -6.07, 19.51], [-9.94, -0.0, 6.66], [-3.97, -6.1, 7.75], [-9.94, -4.07, 8.94], [-9.94, -2.04, 10.14], [-0.0, -0.0, 11.34], [-9.94, -2.03, 12.46], [-9.94, 0.0, 13.63], [-3.98, -6.1, 14.78], [-9.92, -4.07, 15.96], [-9.93, -2.07, 17.14], [-3.98, -8.14, 18.21], [-9.96, -1.92, 19.44], [-5.92, -6.07, 31.85], [-2.87, -0.28, 31.17], [-4.99, -3.74, 31.16], [-2.27, -3.02, 31.22], [-5.59, -0.99, 31.21], [-2.58, 0.7, 28.38], [-5.26, -4.7, 28.38], [-2.58, -2.7, 28.32], [-5.27, -1.3, 28.31], [-6.91, -3.02, 26.73], [-2.93, -5.05, 26.75], [-9.23, 0.72, 25.14], [-6.29, -0.78, 25.07], [-3.09, -0.42, 24.92], [-4.58, -3.49, 24.99], [-1.94, -1.97, 22.48], [-6.42, -1.2, 22.1], [-3.85, 1.11, 21.13], [-4.54, -4.28, 22.05], [-4.01, -1.87, 20.63], [-7.91, 0.03, 31.85], [-8.84, -2.31, 31.17], [-6.98, 2.36, 31.16], [-8.24, -5.06, 31.22], [-3.6, -7.09, 31.21], [-8.55, -1.33, 28.38], [-7.25, 1.4, 28.38], [-8.54, -4.73, 28.32], [-11.23, -3.34, 28.31], [-0.94, -0.99, 26.73], [-4.92, 1.05, 26.75], [-7.28, -5.35, 24.99], [-4.39, -6.85, 24.94], [-9.18, -2.61, 25.02], [-6.54, 2.72, 25.05], [-7.6, -4.18, 22.19], [-4.53, -7.36, 21.79], [-9.49, -1.43, 22.21], [-6.95, 1.79, 22.24], [-10.0, -4.04, 20.72]], "largest_force_eV_per_A": 0.069}, "notes_on_the_results": {"warnings": ["The joined cell has rearranged, moving an atom of Sn in AuSn₄ by 1.4 Å, and another search could end elsewhere.", "In the joined cell, through much of the slab of AuSn₄, some distances between neighbours have changed by about 0.3 Å beyond any strain, so it may no longer have the structure that is named."]}, "run_times": ["structure search with the learned potential PET-MAD and D3 (100 atoms): 112 s on 16 vCPUs (Intel Xeon).", "r²SCAN+rVV10 relaxation of a slab in our DFT code, 3 runs (40 to 100 atoms): 43 to 210 s each on 16 vCPUs (Intel Xeon).", "r²SCAN+rVV10 single point of a slab in our DFT code, 3 runs (40 to 100 atoms): 47 to 163 s each on 16 vCPUs (Intel Xeon)."]}